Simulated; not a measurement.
{"material": "amorphous SiO₂/largely crystalline HfO₂ with an oxide layer of 75% Dy and 25% Tl", "family": "dipole layers between amorphous silica and largely crystalline hafnia", "design": {"dopant": "Tl", "codopant": "Dy", "share": 75}, "added_cations_1e14_per_cm2": {"Dy": 5.44, "Tl": 1.81}, "method": "Learned potentials made this structure. NEP89 quenched the two films, and PET-MAD relaxed them, and then, with every mass set to 25 u, melted the middle of the stack at 5000 K, held it at 3200 K for 4.5 ps, cooled it to 1400 K in 9 ps and then to 100 K, and relaxed it. r²SCAN in our DFT code at 500 eV (PAW, Γ point, dipole correction) then relaxed it for up to 12 steps, towards 0.12 eV/Å. Atoms tagged 0 stayed where the potentials put them, and those tagged 2 moved as one body. The undoped stacks' and crystalline oxides' values were calculated beforehand in our DFT code, with the same PAW files. A threshold shift is the vacuum step of a blank, which is the same stack with a layer of HfO₂, less this stack's. The learned potential is poor for open 4f shells, so it melted Y in place of Dy, and only the DFT relaxation tells the two apart. There Dy is trivalent, with its 4f electrons held in the core, so their levels are left out of the gap.", "check_against_measurements": "This method missed its check: for six elements, differences between mean shifts were 0.32 V off, where 0.25 was allowed and predicting no change gives 0.44. That supports a large change's direction, and not its size. The other quantities are unchecked. Measured with Dy alone, in other stacks: about −0.25 V from a 1 nm cap, of which an unknown share reached the interface (Van Elshocht et al., Journal of Vacuum Science and Technology B 27, 209, 2009). No measured shift was compared for Tl.", "limits": "There is no silicon channel, gate metal or fixed charge, and the layer was put at the interface by hand. The potentials have no explicit long-range electrostatics. PET-MAD's energies favour large dipoles more than r²SCAN's do, so it probably exaggerates differences between layers. The slab's free faces can set its gap. The melt's height is fixed by an assumed volume for each oxide, which the added thickness mostly repeats.", "note": "This is one small glass. Its step scatters from glass to glass by 0.6 to 1.2 V, depending on the layer, so only the mean of many is a prediction. A state's shares are as our DFT code divides it among the atoms, and another division would give other shares.", "caution": "Some of these results are doubtful; see the notes after them.", "zero_of_the_shifts": "The blank only adds HfO₂ to HfO₂, which should shift nothing, yet its vacuum step lies 0.26 ± 0.05 V from that of the stack with no layer, for an unknown cause. So the zero of these shifts is unsure by about that much, and those from the blank were mostly more negative than the measured ones.", "threshold_shift_of_all_cells_V": {"mean": -0.504, "standard_error": 0.078, "cells": 124, "mean_from_the_stack_with_no_layer": -0.222}, "r2SCAN": {"vacuum_step_hafnia_less_silica_eV": -0.643, "slab_gap_eV": 4.401, "highest_filled_state_shares": {"Si": 0.0, "O": 0.92, "Hf": 0.03, "Dy": 0.03, "Tl": 0.02}, "lowest_empty_state_shares": {"Si": 0.0, "O": 0.4, "Hf": 0.6, "Dy": 0.0, "Tl": 0.0}, "threshold_shift_V": -1.662, "largest_force_left_eV_per_angstrom": 0.112, "dopants": {"Dy": {"effective_coordination_number": 5.33, "oxygen_bond_angstrom": 2.264, "share_of_its_oxygens_on_Si": 0.5, "share_of_its_oxygens_on_Hf": 0.5}, "Tl": {"effective_coordination_number": 2.39, "oxygen_bond_angstrom": 2.511, "share_of_its_oxygens_on_Si": 0.67, "share_of_its_oxygens_on_Hf": 0.33}}, "Si_O_Si_bridges": 43, "oxygens_on_one_Si": 10, "O_O_bonds": 0}, "structure_from_the_learned_potentials": {"cell_angstrom": [10.5, 10.5, 29.0], "elements": "Si O Si Si Si O O Si O O Si O O O O O Si O Si O O O O Si O Si Si O O O O Si O O O Si Si Si O O O Si Si Si Si O Si O O O O O O Si O O Si O O O O O O O O O Si O O Si O O Hf Hf O O O O Hf O Hf O O O O O O O Hf O O O O Hf Hf O O O Hf Hf O O Hf Hf O O O Hf O O O O O O O Hf Hf O Hf O O O O O O O O Hf O Hf O Hf Hf O O Hf O Hf O Hf O Hf Hf O O Dy O O Tl Dy O O O Dy Dy Dy O Dy O Tl O O", "tags": "000101000001100001110101011000110100001110110110101011000011010011101011212221211122111211212222122122212211221122212211112211121211211221221111111111111111111111", "positions_angstrom": [[4.517, 4.554, 6.122], [3.075, 4.313, 6.816], [4.161, 9.939, 6.14], [8.025, 6.976, 11.932], [8.043, 7.101, 6.205], [4.2, 0.438, 10.188], [4.951, 3.144, 5.466], [3.866, 0.668, 8.62], [1.1, 3.578, 8.482], [8.564, 9.489, 8.571], [5.426, 1.963, 6.483], [8.482, 0.256, 11.047], [9.781, 0.58, 13.439], [9.339, 2.092, 8.211], [1.422, 2.11, 6.375], [8.844, 5.83, 5.609], [1.598, 0.598, 6.956], [8.21, 8.024, 10.683], [0.944, 0.557, 13.32], [8.354, 5.41, 11.518], [9.036, 8.365, 6.267], [4.113, 6.034, 11.68], [6.899, 2.22, 7.048], [0.887, 5.987, 13.18], [2.257, 0.732, 8.434], [5.301, 6.888, 10.967], [8.922, 9.394, 10.196], [7.51, 6.721, 7.703], [4.508, 1.939, 7.837], [8.569, 0.456, 6.314], [2.527, 8.996, 10.974], [1.114, 8.635, 11.621], [5.689, 4.797, 7.229], [4.586, 4.167, 13.653], [2.621, 10.382, 5.92], [6.006, 6.187, 8.001], [9.541, 4.578, 6.324], [8.461, 1.982, 6.829], [4.957, 8.423, 10.612], [5.738, 6.124, 9.594], [0.895, 7.049, 11.933], [9.264, 9.726, 7.104], [4.94, 3.694, 15.205], [3.855, 5.564, 13.221], [1.624, 3.633, 6.929], [10.497, 9.197, 10.589], [8.499, 1.051, 12.493], [5.227, 0.574, 5.668], [6.42, 6.906, 12.138], [0.638, 4.596, 6.065], [1.543, 0.69, 14.82], [5.017, 7.252, 7.281], [1.105, 9.377, 13.112], [4.018, 9.621, 11.194], [9.304, 4.631, 7.958], [4.519, 5.859, 5.131], [5.155, 7.275, 5.654], [0.322, 10.137, 7.148], [0.904, 6.767, 14.605], [1.454, 1.472, 12.177], [6.736, 7.377, 5.27], [2.275, 5.121, 13.206], [4.384, 8.617, 5.233], [4.37, 9.854, 7.779], [10.324, 4.733, 12.928], [9.94, 3.638, 10.426], [9.275, 4.118, 11.827], [8.979, 3.137, 5.807], [4.11, 6.662, 14.353], [10.008, 3.449, 8.843], [6.174, 4.595, 15.721], [8.57, 2.709, 12.358], [3.638, 2.932, 22.348], [1.785, 6.517, 19.673], [8.882, 1.521, 21.863], [3.64, 1.56, 23.823], [1.891, 4.05, 22.046], [0.199, 0.079, 19.694], [0.14, 2.936, 22.344], [7.133, 2.689, 20.205], [5.402, 1.222, 19.734], [3.658, 5.391, 20.056], [5.387, 1.522, 21.862], [3.636, 6.82, 23.794], [0.185, 2.603, 20.096], [0.126, 7.926, 20.148], [7.172, 0.154, 20.071], [1.894, 9.307, 22.034], [5.338, 6.55, 19.734], [5.4, 2.624, 18.26], [7.139, 4.381, 23.867], [8.76, 5.087, 18.17], [3.635, 4.378, 23.869], [0.142, 8.19, 22.315], [5.387, 5.528, 23.432], [8.887, 4.047, 22.052], [8.72, 7.832, 18.207], [3.645, 9.616, 23.853], [8.892, 0.266, 23.44], [10.492, 9.029, 18.202], [5.387, 4.048, 22.057], [0.141, 4.38, 23.861], [7.142, 8.187, 22.319], [3.732, 3.9, 18.652], [0.138, 6.82, 23.786], [5.384, 6.775, 21.84], [3.68, 2.631, 20.25], [8.86, 6.516, 19.719], [5.396, 9.305, 22.037], [1.891, 6.78, 21.836], [1.104, 7.263, 17.865], [7.086, 5.398, 20.025], [7.136, 1.562, 23.824], [0.143, 9.618, 23.853], [0.141, 1.561, 23.814], [8.942, 1.229, 19.684], [3.643, 8.188, 22.316], [7.136, 6.82, 23.795], [7.08, 3.94, 18.61], [3.559, 7.915, 19.851], [3.416, 7.534, 16.738], [8.793, 2.615, 18.206], [8.883, 6.776, 21.837], [7.146, 9.617, 23.858], [0.388, 4.083, 16.472], [5.647, 7.815, 18.102], [4.331, 10.016, 12.707], [1.89, 5.528, 23.425], [3.635, 0.1, 19.723], [7.136, 2.934, 22.35], [8.784, 10.358, 18.109], [7.187, 9.204, 18.627], [8.888, 5.528, 23.427], [1.914, 9.906, 17.768], [7.102, 7.936, 20.232], [5.394, 0.266, 23.441], [1.895, 1.524, 21.861], [10.465, 3.942, 18.434], [8.891, 9.305, 22.035], [1.894, 0.266, 23.439], [5.539, 10.347, 18.136], [1.912, 1.14, 19.749], [3.85, 9.141, 18.082], [3.822, 10.078, 16.013], [10.308, 9.098, 16.102], [2.93, 1.593, 16.203], [6.673, 8.712, 15.407], [0.064, 5.367, 19.945], [8.878, 3.277, 15.371], [5.499, 6.831, 16.058], [3.594, 3.956, 16.224], [5.364, 5.176, 18.177], [1.953, 4.882, 18.361], [1.881, 8.882, 15.481], [5.437, 10.418, 14.487], [8.686, 9.119, 14.654], [2.232, 2.298, 18.139], [1.91, 5.647, 16.273], [7.369, 0.446, 13.48], [2.826, 2.999, 11.094], [4.947, 2.057, 15.161], [8.768, 7.537, 13.23]]}, "structure_after_r2SCAN": {"cell_angstrom": [10.5, 10.5, 29.0], "elements": "Si O Si Si Si O O Si O O Si O O O O O Si O Si O O O O Si O Si Si O O O O Si O O O Si Si Si O O O Si Si Si Si O Si O O O O O O Si O O Si O O O O O O O O O Si O O Si O O Hf Hf O O O O Hf O Hf O O O O O O O Hf O O O O Hf Hf O O O Hf Hf O O Hf Hf O O O Hf O O O O O O O Hf Hf O Hf O O O O O O O O Hf O Hf O Hf Hf O O Hf O Hf O Hf O Hf Hf O O Dy O O Tl Dy O O O Dy Dy Dy O Dy O Tl O O", "tags": "000101000001100001110101011000110100001110110110101011000011010011101011212221211122111211212222122122212211221122212211112211121211211221221111111111111111111111", "positions_angstrom": [[4.517, 4.554, 6.122], [3.075, 4.313, 6.816], [4.161, 9.939, 6.14], [7.86, 6.953, 11.858], [8.043, 7.101, 6.205], [4.185, 0.438, 10.181], [4.951, 3.144, 5.466], [3.866, 0.668, 8.62], [1.1, 3.578, 8.482], [8.564, 9.489, 8.571], [5.426, 1.963, 6.483], [8.286, 0.26, 10.9], [9.626, 0.57, 13.17], [9.339, 2.092, 8.211], [1.422, 2.11, 6.375], [8.844, 5.83, 5.609], [1.598, 0.598, 6.956], [8.052, 8.027, 10.638], [0.777, 0.564, 12.998], [8.164, 5.404, 11.369], [9.036, 8.365, 6.267], [3.927, 6.061, 11.513], [6.899, 2.22, 7.048], [0.726, 6.003, 12.959], [2.257, 0.732, 8.434], [5.184, 6.882, 10.895], [8.798, 9.381, 10.166], [7.51, 6.721, 7.703], [4.508, 1.939, 7.837], [8.569, 0.456, 6.314], [2.439, 8.964, 10.765], [1.03, 8.602, 11.43], [5.689, 4.797, 7.229], [4.54, 4.217, 13.423], [2.621, 10.382, 5.92], [6.006, 6.187, 8.001], [9.541, 4.578, 6.324], [8.461, 1.982, 6.829], [4.884, 8.412, 10.507], [5.713, 6.094, 9.577], [0.794, 7.006, 11.667], [9.264, 9.726, 7.104], [4.842, 3.72, 14.985], [3.674, 5.536, 13.032], [1.624, 3.633, 6.929], [10.372, 9.2, 10.489], [8.311, 1.078, 12.319], [5.227, 0.574, 5.668], [6.256, 6.887, 12.109], [0.638, 4.596, 6.065], [1.383, 0.82, 14.461], [5.017, 7.252, 7.281], [1.0, 9.38, 12.888], [3.916, 9.576, 11.1], [9.304, 4.631, 7.958], [4.519, 5.859, 5.131], [5.155, 7.275, 5.654], [0.322, 10.137, 7.148], [0.763, 6.903, 14.294], [1.25, 1.394, 11.769], [6.736, 7.377, 5.27], [2.092, 5.075, 13.043], [4.384, 8.617, 5.233], [4.37, 9.854, 7.779], [10.128, 4.779, 12.81], [9.911, 3.672, 10.402], [9.1, 4.139, 11.718], [8.979, 3.137, 5.807], [3.841, 6.618, 14.19], [10.008, 3.449, 8.843], [6.119, 4.516, 15.583], [8.356, 2.729, 12.161], [3.394, 3.144, 21.862], [1.554, 6.756, 19.205], [8.637, 1.733, 21.376], [3.396, 1.772, 23.336], [1.646, 4.262, 21.559], [-0.096, 0.3, 19.306], [-0.105, 3.147, 21.857], [6.903, 2.905, 19.675], [5.192, 1.451, 19.269], [3.422, 5.594, 19.627], [5.142, 1.733, 21.376], [3.392, 7.031, 23.307], [-0.069, 2.823, 19.612], [-0.111, 8.141, 19.671], [6.942, 0.355, 19.593], [1.649, 9.518, 21.548], [5.091, 6.758, 19.301], [5.132, 2.853, 17.804], [6.894, 4.592, 23.38], [8.531, 5.32, 17.656], [3.391, 4.589, 23.382], [-0.103, 8.402, 21.828], [5.142, 5.74, 22.946], [8.643, 4.259, 21.565], [8.504, 8.062, 17.728], [3.4, 9.828, 23.366], [8.647, 0.477, 22.954], [10.259, 9.276, 17.821], [5.142, 4.26, 21.57], [-0.104, 4.592, 23.374], [6.897, 8.398, 21.832], [3.473, 4.099, 18.244], [-0.107, 7.032, 23.3], [5.14, 6.987, 21.354], [3.438, 2.82, 19.788], [8.601, 6.721, 19.228], [5.151, 9.516, 21.551], [1.646, 6.991, 21.35], [0.934, 7.56, 17.391], [6.83, 5.594, 19.484], [6.891, 1.774, 23.337], [-0.102, 9.829, 23.366], [-0.104, 1.773, 23.327], [8.679, 1.474, 19.208], [3.398, 8.399, 21.829], [6.891, 7.032, 23.308], [6.833, 4.168, 18.027], [3.313, 8.129, 19.459], [3.242, 7.679, 16.41], [8.563, 2.847, 17.695], [8.638, 6.988, 21.35], [6.901, 9.828, 23.371], [0.245, 4.243, 16.026], [5.387, 8.063, 17.732], [4.146, 9.913, 12.635], [1.646, 5.74, 22.938], [3.443, 0.312, 19.305], [6.892, 3.145, 21.863], [8.551, 10.607, 17.617], [6.962, 9.429, 18.132], [8.644, 5.739, 22.94], [1.688, 10.233, 17.466], [6.894, 8.143, 19.747], [5.149, 0.477, 22.955], [1.65, 1.735, 21.374], [10.248, 4.168, 17.971], [8.646, 9.517, 21.548], [1.65, 0.478, 22.952], [5.319, 10.596, 17.649], [1.662, 1.303, 19.277], [3.64, 9.372, 17.719], [3.556, 10.192, 15.711], [10.142, 9.34, 15.744], [2.691, 1.722, 15.872], [6.494, 8.835, 15.279], [-0.179, 5.604, 19.454], [8.796, 3.178, 15.099], [5.293, 6.926, 15.823], [3.444, 4.059, 15.878], [5.068, 5.449, 17.695], [1.725, 5.125, 17.926], [1.68, 8.964, 15.189], [5.272, 10.491, 14.358], [8.483, 9.191, 14.441], [1.95, 2.543, 17.73], [1.843, 5.783, 15.844], [7.201, 0.476, 13.32], [2.727, 2.96, 10.934], [4.767, 2.096, 14.911], [8.628, 7.483, 13.146]]}, "notes_on_the_results": {"known_limit": "Where our DFT code holds a lanthanide's 4f shell in the core, it uses pslibrary's PAW files with an added f projector. That projector was set by agreement with VASP, so a repeat in VASP isn't wholly independent. "}, "run_times": ["melt and quench of 2 cells with the learned potential PET-MAD, 64 runs (162 atoms): 2,609 to 7,715 s each on 4 vCPUs (AMD EPYC, Intel Xeon).", "r²SCAN relaxation in our DFT code, 124 runs (162 atoms): 99 to 851 s each on 16 vCPUs (AMD EPYC, Intel Xeon).", "HSE06 single point in our DFT code, 4 runs (162 atoms): 441 to 795 s each on 16 vCPUs (AMD EPYC, Intel Xeon)."]}